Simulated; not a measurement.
{"formula": "Fe2B", "space_group": "I4/mcm", "property": "relaxed structure and ground state", "method": {"name": "r²SCAN+D3", "program": "dft", "in_general": "The crystal is relaxed with density functional theory in a plane-wave PAW code, using r²SCAN+D3, with spin. That is r²SCAN, a meta-GGA functional, with the D3(BJ) correction for dispersion forces. DFT starts from a learned potential's guess (PET-MAD or PET-OMat) where that lies near the starting structure, and from the starting structure too where the guess goes far. A few collinear magnetic orders are tried wherever a moment survives, and the relaxation keeps the starting symmetry unless such an order lowers it. All this is at 0 K, for perfectly ordered crystals, without zero-point energy, spin–orbit coupling or a Hubbard U. D3 adds an attraction between pairs of atoms, whose strength goes by their elements and their numbers of neighbours. It is used with Becke–Johnson damping and without its three-body term. D4 has one, but its pair terms differ too, since they depend on charges and have other fitted numbers. In the binding between layers, chains or molecules, that difference outweighed the triples in about half of 38 crystals that we compared. For some elements the pairs' strength can change abruptly with the number of neighbours, which put steps of up to 75 meV per atom in the energies of their measured crystals as we scaled the cells. Such steps turned up with Cr, Mn, Fe, Co, Ni, Ge, Mo, Tc, Ru, Pd, In, Sn, W, Re, Tl and Pb, though seldom with some of them.", "caveats": ["In our tests, without D3, r²SCAN made most magnetic metals' net moments too large, a few by over half. A weak moment can be several times too large, and even a large one may not be real.", "r²SCAN puts the magnetic metals Cr, Fe and Co too low in energy beside many of their compounds, so one that has been made can seem unstable, most of all where that element is among its competing phases. In our tests, the formation energies of CoSb, Co₂P, Zr₂Co, HfCo₂, FeGe, FeSi and Cr₃Si lay about 0.1 to 0.2 eV per atom above measured ones, but those of Pt's alloys with Cr or Fe (CrPt₃, FePt, FePt₃ and Fe₃Pt) lay about as far below."]}, "notes": ["r²SCAN puts the magnetic metals Cr, Fe and Co too low in energy beside many of their compounds, so one that has been made can seem unstable, most of all where that element is among its competing phases. In our tests, the formation energies of CoSb, Co₂P, Zr₂Co, HfCo₂, FeGe, FeSi and Cr₃Si lay about 0.1 to 0.2 eV per atom above measured ones, but those of Pt's alloys with Cr or Fe (CrPt₃, FePt, FePt₃ and Fe₃Pt) lay about as far below.", "In our tests, without D3, r²SCAN made most magnetic metals' net moments too large, a few by over half. A weak moment can be several times too large, and even a large one may not be real.", "The dispersion term of r²SCAN+D3 can change abruptly with an atom's number of neighbours. As we scaled measured crystals' cells, this put steps of up to 43 meV per atom in the energies of some with Fe. We didn't check this crystal or its elements' references for such a step. One could make its cell and energy wrong."], "structure": {"cell": {"a": 5.071, "c": 4.218}, "sites": [["Fe", "8h", 0.1673, 0.6673, 0], ["B", "4a", 0, 0, 0.25]], "relaxed_in": "r²SCAN+D3", "starting_structure": "a measured one from the Crystallography Open Database", "before_relaxation": {"space_group": "I4/mcm", "cell": {"a": 5.109, "c": 4.249}, "sites": [["Fe", "8h", 0.1661, 0.6661, 0], ["B", "4a", 0, 0, 0.25]]}}, "values": {"volume_Å3_per_atom": 9.04, "density_g_per_cm3": 7.5, "formation_energy_eV_per_atom": -0.261, "band_gap_eV": 0.0, "magnetic_order": "ferromagnetic", "net_spin_moment_μB_per_formula_unit": 4.59, "largest_atomic_spin_moment_μB": 2.42}, "measured": ["Measured at an unlisted temperature: a = 5.109 Å and c = 4.249 Å (Anisotropy in single-crystal refractory compounds, Proceedings of an international symposium 1, 3, 1968; COD 1511153). The relaxed volume is 2.2% smaller. In the measured cell, the relaxed fractional coordinates put every atom within 0.01 Å of its measured place."], "notes_on_the_results": {"notes": ["Relaxed Fe₂B: space group I4/mcm, 6 atoms in the primitive cell, 9.04 Å³ per atom, 7.50 g/cm³", "Neighbours: Fe has 4 B at 2.16 Å and 11 Fe at 2.40 to 2.71 Å. B has 2 B at 2.11 Å and 8 Fe at 2.16 Å.", "Formation energy: −0.261 eV per atom, from ferromagnetic bcc Fe (space group Im-3m) and α-rhombohedral B (space group R-3m).", "Magnetism: ferromagnetic, with a net moment of 4.59 μB per formula unit (μ₀M = 1.974 T). The moments within atomic spheres, whose radii are about 0.4 of each atom's shortest bond and so grow with it, are Fe 2.42, B −0.17 μB.", "This is the lowest state found from ten collinear starts. On the structure relaxed from parallel spins, rougher runs with fewer k-points give the states these energies in meV per Fe, by the share of Fe–Fe pairs that are opposed: parallel, 0; 1/3 at 2.41 Å, none at 2.67 Å and half at 2.71 Å, +172; 1/3 at 2.41 Å, half at 2.67 Å and none at 2.71 Å, +184; 1/3 at 2.41 Å, half at 2.67 Å and half at 2.71 Å, +243; all at 2.41 Å, half at 2.67 Å and half at 2.71 Å, +414. With each relaxed and with the full k-points, the best other state lies 165 meV per Fe higher. The list leaves out further states, from +265 up.", "Band gap (r²SCAN+D3): none, so it is a metal. The density of states at the Fermi level, averaged over about 0.1 eV, is 0.52 per eV per atom. Its spin polarisation is 56%, in favour of the minority spin."]}, "run_times": {"this_calculation": ["r²SCAN+D3 single point, 13 runs: from 5 s (6 atoms, 192 k-points, spin-polarised) to 11 s (6 atoms, 12×12×12 k-mesh, spin-polarised) on 4 vCPUs, summing to 99 s.", "r²SCAN+D3 single point, 2 runs (spin-polarised): 8 s (24 atoms, 192 k-points, light settings) and 9 s (12 atoms, 864 k-points) on 16 vCPUs (AMD EPYC).", "r²SCAN+D3 relaxation, 4 runs (spin-polarised): from 7 s (6 atoms, 9×9×9 k-mesh, 6 steps) to 11 s (6 atoms, 12×12×12 k-mesh, 6 steps) on 16 vCPUs (AMD EPYC), summing to 37 s.", "r²SCAN+D3 single point with band energies (6 atoms, 12×12×12 k-mesh, bands at 349 k-points, spin-polarised): 7 s on 16 vCPUs (AMD EPYC).", "s-dftd3, D3 dispersion energies at several volumes (6 atoms): 1 s on 4 vCPUs (AMD EPYC).", "Together these used 23 vCPU-minutes."]}}